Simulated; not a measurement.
{"formula": "Rb3LiU2Te6", "space_group": "C2/m", "property": "band gap", "method": {"name": "HSE06, without phonons or spin–orbit coupling", "program": "dft", "known_error": "We have no test on such magnets, and in our tests on four magnetic dioxides of actinides HSE06 missed the measured gap by 0.3 eV on average."}, "notes": ["HSE06 with spin–orbit coupling isn't set up here for magnets.", "Spin–orbit coupling, which is left out, splits a partly filled f shell, and may change this gap markedly.", "Coordinates of k are in the reciprocal axes of the conventional cell.", "The remaining notes are on the crystal's structure and ground state.", "A partly filled 5f shell has several states in r²SCAN, and a calculation can end in one that is up to 0.1 eV per atom above the lowest, with another gap and another ranking of the magnetic orders. In our tests, r²SCAN's volumes for metals with moments on uranium ran from 4% too small to 7% too large.", "DFT can miss strong correlation in the 5f bands of uranium, so the real states at the Fermi level may be quite different.", "r²SCAN+rVV10 can give a metal moments that are too large, or that the real one lacks, and can choose the wrong order."], "caution": "The crystal's structure or ground state is in some doubt; see the notes after the results.", "values": {"band_gap_eV": 1.92, "gap_type": "direct", "valence_top_at": "Γ", "conduction_bottom_at": "Γ", "least_direct_gap_eV": 1.92, "band_gap_with_spin_orbit_eV": null}, "structure": {"cell": {"a": 7.817, "b": 13.539, "c": 8.793, "beta": 107.1}, "sites": [["Rb", "2a", 0, 0, 0], ["Rb", "4g", 0, 0.3389, 0], ["Li", "2d", 0, 0.5, 0.5], ["U", "4h", 0, 0.1671, 0.5], ["Te", "4i", 0.2244, 0, 0.6978], ["Te", "8j", 0.2387, 0.3281, 0.7016]], "relaxed_in": "r²SCAN+rVV10", "starting_structure": "a calculated one from the Alexandria database"}, "ground_state": {"method": "r²SCAN+rVV10", "program": "dft", "energy_above_hull_meV_per_atom": 12, "band_gap_eV": 0.0, "band_gap_with_spin_orbit_eV": 0.0, "magnetic_order": "ferromagnetic", "kind_of_order_is_decided_in_this_method": false}, "notes_on_the_results": {"notes": ["Both edges belong to the majority spin.", "The conduction bands are as low at a point near k = (0.17, 0.5, −0.33), to within 0.01 eV.", "The structure was relaxed as a metal's, since r²SCAN+rVV10 leaves it no gap.", "The remaining notes are on the crystal's structure and ground state.", "The ground state's moments on uranium are the spins alone, without the orbital moments that spin–orbit coupling brings. The real moments on uranium, and their order, may be quite different, and in many such metals they vanish.", "The magnetic order is undecided, since the states that were compared may fill their orbitals differently.", "The gap depends on the magnetic order: on the k-points of the final runs in r²SCAN+rVV10, an order with opposed spins at +8.5 meV per U has a gap of about 0.4 eV, where the given order has none.", "Spin–orbit coupling takes the ground state's density of states at the Fermi level from 0.21 to 0.40 per eV per atom."]}, "run_times": {"this_property": ["HSE06 single point with band energies, 2 runs (12 atoms, 36 k-points, bands at 11 k-points, spin-polarised): 26 to 28 min each on 32 vCPUs (Intel Xeon).", "PBEsol+U single point, 2 runs (12 atoms, 8 k-points, spin-polarised): 26 to 96 s each on 4 vCPUs (Intel Xeon).", "PBEsol+U search for the lowest filling of the orbitals (12 atoms, 8 k-points, spin-polarised, light settings): 7.5 min on 4 vCPUs (Intel Xeon).", "Together these used 29 vCPU-hours."]}}